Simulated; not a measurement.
{"material": "amorphous Zr₀.₉Ba₀.₁O₁.₃₈N₀.₃₅ on GaN", "family": "amorphous insulators on GaN and silicon carbide", "design": {"channel": "GaN", "host": "Zr", "guest": "Ba", "share": 0.1, "nitrogen": 0.2}, "what": "one periodic stack of amorphous Zr₀.₉Ba₀.₁O₁.₃₈N₀.₃₅ and GaN(0001), with two interfaces", "formula": "Ba4Ga120Zr36H18N136O61", "method": "Quenched from the melt with the learned potential PET-MAD, and partly relaxed in r²SCAN with the channel's inner planes held. The barriers use this stack's line-up, HSE06 edges for the channel, and dielectric-dependent PBE0 edges for the vibrating glass. The channel is two mirrored halves, whose backs are capped with hydrogen and face each other across a gap.", "check_against_measurements": {"summary": "Barriers for holes were compared with 18 photoemission values from three groups, mostly of simple oxides on GaN. A change of insulator within one group's values was 0.63 eV off, against 1.03 eV for predicting no change, but among the metal oxides alone it was hardly better than predicting no change. Barriers for electrons failed the same check (1.6 eV off, no better than no change), and oxynitrides, the interface's own dipole and the other properties are unchecked.", "properties": {"barrier for holes": {"bar": "missed, with an error in a change of 0.63 eV, where 0.5 was allowed and predicting no change gives 1.03", "least_change_taken_as_resolved": "0.65 eV"}}, "failed": {"barrier for electrons": "an error in a change of 1.63 eV, against a bar of 0.50 and 1.60 for predicting no change"}}, "known_limit": "Against 12 measured cases on GaN and SiC, ten of this method's conduction edges were within about 0.8 eV, as often high as low. MgO's was about 3 eV too low, and that of an oxide of Al and Ti 1.5 eV too high. So a change in the barrier for electrons between insulators was no better than predicting none.", "caveats": ["By our own rule, a cell is partly crystallised if its cations' strongest Bragg peak is over half a perfect crystal's. Glassy ones have 0.15 to 0.4 of it, and some lie between.", "The hybrid's gaps of these glasses can miss those of real films by about 2 eV either way. Silica's is 9.9 eV against a measured 8.9 (Afanas'ev and Stesmans, 2000), and MgO's barriers on GaN are 2.3 eV for holes and 0.1 for electrons, against a measured 1.2 and 2.8 (Supardan and colleagues, 2019)."], "against_photoemission": "This very pair wasn't compared. In the check's ZrO₂ on GaN, the insulator's conduction edge over the channel's valence edge is 0.32 eV below one group's measured value, and the barrier for holes is 0.75 eV above one group's measured value. Nitrogen moves the valence edge, and this design may miss by another amount.", "quench_ps": 13.8, "partly_crystallised": false, "strongest_bragg_peak_of_the_cations": 0.233, "barriers_ev": {"electrons": 1.129, "holes": 0.244}, "r2scan_gap_at_one_k_point_ev": 1.954, "largest_force_left_ev_angstrom": 0.104, "structure_from_learned_potential": {"lattice_angstrom": [[9.567, 5.524, 0.0], [-9.567, 5.524, 0.0], [0.0, 0.0, 46.138]], "sites_fractional": [["Ga", 0.0029, 0.517, 0.6051], ["Ga", 0.164, 0.8327, 0.6054], ["Ga", 0.0018, 0.0188, 0.607], ["Ga", 0.1547, 0.3169, 0.6088], ["Ga", 0.3377, 0.6635, 0.6087], ["Ga", 0.3449, 0.1793, 0.6107], ["Ga", 0.5193, 0.5034, 0.607], ["Ga", 0.671, 0.8357, 0.607], ["Ga", 0.5053, 0.002, 0.6112], ["Ga", 0.6801, 0.3312, 0.6122], ["Ga", 0.8156, 0.6493, 0.606], ["Ga", 0.8505, 0.1674, 0.6078], ["N", 0.177, 0.674, 0.5933], ["N", 0.335, 0.0033, 0.5973], ["N", 0.1784, 0.1674, 0.5929], ["N", 0.3353, 0.4902, 0.5979], ["N", 0.5007, 0.8339, 0.5949], ["N", 0.5135, 0.3329, 0.5947], ["N", 0.6666, 0.6734, 0.5907], ["N", 0.8315, 0.9976, 0.5914], ["N", 0.6759, 0.1644, 0.596], ["N", 0.8299, 0.4952, 0.5919], ["N", 0.9929, 0.8347, 0.599], ["N", 0.0058, 0.3478, 0.5943], ["Ga", 0.1687, 0.6672, 0.5509], ["Ga", 0.3354, 0.0022, 0.5528], ["Ga", 0.1693, 0.1673, 0.5513], ["Ga", 0.3337, 0.4983, 0.553], ["Ga", 0.5005, 0.8342, 0.5525], ["Ga", 0.5022, 0.3327, 0.5524], ["Ga", 0.6661, 0.6679, 0.55], ["Ga", 0.832, 0.9993, 0.5504], ["Ga", 0.668, 0.1668, 0.5531], ["Ga", 0.8313, 0.4977, 0.5507], ["Ga", 0.9981, 0.8338, 0.5522], ["Ga", 0.0004, 0.3348, 0.5517], ["N", 0.0, 0.5, 0.538], ["N", 0.1667, 0.8333, 0.538], ["N", 0.0, 0.0, 0.538], ["N", 0.1667, 0.3333, 0.538], ["N", 0.3333, 0.6667, 0.538], ["N", 0.3333, 0.1667, 0.538], ["N", 0.5, 0.5, 0.538], ["N", 0.6667, 0.8333, 0.538], ["N", 0.5, 0.0, 0.538], ["N", 0.6667, 0.3333, 0.538], ["N", 0.8333, 0.6667, 0.538], ["N", 0.8333, 0.1667, 0.538], ["Ga", 0.0, 0.5, 0.4955], ["Ga", 0.1667, 0.8333, 0.4955], ["Ga", 0.0, 0.0, 0.4955], ["Ga", 0.1667, 0.3333, 0.4955], ["Ga", 0.3333, 0.6667, 0.4955], ["Ga", 0.3333, 0.1667, 0.4955], ["Ga", 0.5, 0.5, 0.4955], ["Ga", 0.6667, 0.8333, 0.4955], ["Ga", 0.5, 0.0, 0.4955], ["Ga", 0.6667, 0.3333, 0.4955], ["Ga", 0.8333, 0.6667, 0.4955], ["Ga", 0.8333, 0.1667, 0.4955], ["N", 0.1667, 0.6667, 0.4817], ["N", 0.3333, 1.0, 0.4817], ["N", 0.1667, 0.1667, 0.4817], ["N", 0.3333, 0.5, 0.4817], ["N", 0.5, 0.8333, 0.4817], ["N", 0.5, 0.3333, 0.4817], ["N", 0.6667, 0.6667, 0.4817], ["N", 0.8333, 1.0, 0.4817], ["N", 0.6667, 0.1667, 0.4817], ["N", 0.8333, 0.5, 0.4817], ["N", 0.0, 0.8333, 0.4817], ["N", 1.0, 0.3333, 0.4817], ["Ga", 0.1667, 0.6667, 0.4393], ["Ga", 0.3333, 1.0, 0.4393], ["Ga", 0.1667, 0.1667, 0.4393], ["Ga", 0.3333, 0.5, 0.4393], ["Ga", 0.5, 0.8333, 0.4393], ["Ga", 0.5, 0.3333, 0.4393], ["Ga", 0.6667, 0.6667, 0.4393], ["Ga", 0.8333, 1.0, 0.4393], ["Ga", 0.6667, 0.1667, 0.4393], ["Ga", 0.8333, 0.5, 0.4393], ["Ga", 0.0, 0.8333, 0.4393], ["Ga", 1.0, 0.3333, 0.4393], ["N", 0.0, 0.5, 0.4254], ["N", 0.1667, 0.8333, 0.4254], ["N", 0.0, 0.0, 0.4254], ["N", 0.1667, 0.3333, 0.4254], ["N", 0.3333, 0.6667, 0.4254], ["N", 0.3333, 0.1667, 0.4254], ["N", 0.5, 0.5, 0.4254], ["N", 0.6667, 0.8333, 0.4254], ["N", 0.5, 0.0, 0.4254], ["N", 0.6667, 0.3333, 0.4254], ["N", 0.8333, 0.6667, 0.4254], ["N", 0.8333, 0.1667, 0.4254], ["Ga", 0.0, 0.5, 0.383], ["Ga", 0.1667, 0.8333, 0.383], ["Ga", 0.0, 0.0, 0.383], ["Ga", 0.1667, 0.3333, 0.383], ["Ga", 0.3333, 0.6667, 0.383], ["Ga", 0.3333, 0.1667, 0.383], ["Ga", 0.5, 0.5, 0.383], ["Ga", 0.6667, 0.8333, 0.383], ["Ga", 0.5, 0.0, 0.383], ["Ga", 0.6667, 0.3333, 0.383], ["Ga", 0.8333, 0.6667, 0.383], ["Ga", 0.8333, 0.1667, 0.383], ["N", 0.1667, 0.6667, 0.3691], ["N", 0.3333, 1.0, 0.3691], ["N", 0.1667, 0.1667, 0.3691], ["N", 0.3333, 0.5, 0.3691], ["N", 0.5, 0.8333, 0.3691], ["N", 0.5, 0.3333, 0.3691], ["N", 0.6667, 0.6667, 0.3691], ["N", 0.8333, 1.0, 0.3691], ["N", 0.6667, 0.1667, 0.3691], ["N", 0.8333, 0.5, 0.3691], ["N", 0.0, 0.8333, 0.3691], ["N", 1.0, 0.3333, 0.3691], ["H", 0.3333, 1.0, 0.347], ["H", 0.1667, 0.1667, 0.347], ["H", 0.3333, 0.5, 0.347], ["H", 0.5, 0.8333, 0.347], ["H", 0.6667, 0.6667, 0.347], ["H", 0.6667, 0.1667, 0.347], ["H", 0.8333, 0.5, 0.347], ["H", 0.0, 0.8333, 0.347], ["H", 1.0, 0.3333, 0.347], ["Ga", 0.0015, 0.5027, 0.001], ["Ga", 0.168, 0.8371, 0.9987], ["Ga", 0.0041, 0.0036, 0.0024], ["Ga", 0.1689, 0.3336, 0.0022], ["Ga", 0.3359, 0.6711, 0.999], ["Ga", 0.3351, 0.1697, 0.9987], ["Ga", 0.5011, 0.5045, 0.9989], ["Ga", 0.664, 0.8334, 0.002], ["Ga", 0.5015, 0.0058, 0.9986], ["Ga", 0.6657, 0.3357, 0.9983], ["Ga", 0.8359, 0.6685, 0.0006], ["Ga", 0.8337, 0.1714, 0.0021], ["N", 0.1684, 0.6702, 0.0133], ["N", 0.3342, 0.0027, 0.0132], ["N", 0.1719, 0.1697, 0.0152], ["N", 0.3375, 0.5059, 0.0139], ["N", 0.4995, 0.8384, 0.0136], ["N", 0.5003, 0.3375, 0.0127], ["N", 0.6687, 0.6682, 0.0138], ["N", 0.8323, 0.0009, 0.0146], ["N", 0.6642, 0.17, 0.014], ["N", 0.8331, 0.4998, 0.0137], ["N", 0.0014, 0.8335, 0.0143], ["N", 0.0024, 0.3374, 0.0149], ["Ga", 0.1673, 0.6675, 0.0559], ["Ga", 0.3335, 0.0004, 0.0556], ["Ga", 0.1683, 0.1673, 0.0569], ["Ga", 0.3347, 0.5014, 0.0561], ["Ga", 0.4994, 0.8344, 0.0561], ["Ga", 0.4999, 0.3337, 0.0555], ["Ga", 0.6669, 0.6663, 0.0563], ["Ga", 0.8333, 0.0001, 0.0567], ["Ga", 0.6654, 0.1669, 0.0561], ["Ga", 0.833, 0.4993, 0.0561], ["Ga", 0.0005, 0.8329, 0.0564], ["Ga", 0.0005, 0.3341, 0.0569], ["N", 0.0, 0.5, 0.0702], ["N", 0.1667, 0.8333, 0.0702], ["N", 0.0, 0.0, 0.0702], ["N", 0.1667, 0.3333, 0.0702], ["N", 0.3333, 0.6667, 0.0702], ["N", 0.3333, 0.1667, 0.0702], ["N", 0.5, 0.5, 0.0702], ["N", 0.6667, 0.8333, 0.0702], ["N", 0.5, 0.0, 0.0702], ["N", 0.6667, 0.3333, 0.0702], ["N", 0.8333, 0.6667, 0.0702], ["N", 0.8333, 0.1667, 0.0702], ["Ga", 0.0, 0.5, 0.1126], ["Ga", 0.1667, 0.8333, 0.1126], ["Ga", 0.0, 0.0, 0.1126], ["Ga", 0.1667, 0.3333, 0.1126], ["Ga", 0.3333, 0.6667, 0.1126], ["Ga", 0.3333, 0.1667, 0.1126], ["Ga", 0.5, 0.5, 0.1126], ["Ga", 0.6667, 0.8333, 0.1126], ["Ga", 0.5, 0.0, 0.1126], ["Ga", 0.6667, 0.3333, 0.1126], ["Ga", 0.8333, 0.6667, 0.1126], ["Ga", 0.8333, 0.1667, 0.1126], ["N", 0.1667, 0.6667, 0.1265], ["N", 0.3333, 1.0, 0.1265], ["N", 0.1667, 0.1667, 0.1265], ["N", 0.3333, 0.5, 0.1265], ["N", 0.5, 0.8333, 0.1265], ["N", 0.5, 0.3333, 0.1265], ["N", 0.6667, 0.6667, 0.1265], ["N", 0.8333, 1.0, 0.1265], ["N", 0.6667, 0.1667, 0.1265], ["N", 0.8333, 0.5, 0.1265], ["N", 0.0, 0.8333, 0.1265], ["N", 1.0, 0.3333, 0.1265], ["Ga", 0.1667, 0.6667, 0.1689], ["Ga", 0.3333, 1.0, 0.1689], ["Ga", 0.1667, 0.1667, 0.1689], ["Ga", 0.3333, 0.5, 0.1689], ["Ga", 0.5, 0.8333, 0.1689], ["Ga", 0.5, 0.3333, 0.1689], ["Ga", 0.6667, 0.6667, 0.1689], ["Ga", 0.8333, 1.0, 0.1689], ["Ga", 0.6667, 0.1667, 0.1689], ["Ga", 0.8333, 0.5, 0.1689], ["Ga", 0.0, 0.8333, 0.1689], ["Ga", 1.0, 0.3333, 0.1689], ["N", 0.0, 0.5, 0.1827], ["N", 0.1667, 0.8333, 0.1827], ["N", 0.0, 0.0, 0.1827], ["N", 0.1667, 0.3333, 0.1827], ["N", 0.3333, 0.6667, 0.1827], ["N", 0.3333, 0.1667, 0.1827], ["N", 0.5, 0.5, 0.1827], ["N", 0.6667, 0.8333, 0.1827], ["N", 0.5, 0.0, 0.1827], ["N", 0.6667, 0.3333, 0.1827], ["N", 0.8333, 0.6667, 0.1827], ["N", 0.8333, 0.1667, 0.1827], ["Ga", 0.0, 0.5, 0.2252], ["Ga", 0.1667, 0.8333, 0.2252], ["Ga", 0.0, 0.0, 0.2252], ["Ga", 0.1667, 0.3333, 0.2252], ["Ga", 0.3333, 0.6667, 0.2252], ["Ga", 0.3333, 0.1667, 0.2252], ["Ga", 0.5, 0.5, 0.2252], ["Ga", 0.6667, 0.8333, 0.2252], ["Ga", 0.5, 0.0, 0.2252], ["Ga", 0.6667, 0.3333, 0.2252], ["Ga", 0.8333, 0.6667, 0.2252], ["Ga", 0.8333, 0.1667, 0.2252], ["N", 0.1667, 0.6667, 0.239], ["N", 0.3333, 1.0, 0.239], ["N", 0.1667, 0.1667, 0.239], ["N", 0.3333, 0.5, 0.239], ["N", 0.5, 0.8333, 0.239], ["N", 0.5, 0.3333, 0.239], ["N", 0.6667, 0.6667, 0.239], ["N", 0.8333, 1.0, 0.239], ["N", 0.6667, 0.1667, 0.239], ["N", 0.8333, 0.5, 0.239], ["N", 0.0, 0.8333, 0.239], ["N", 1.0, 0.3333, 0.239], ["H", 0.3333, 1.0, 0.2611], ["H", 0.1667, 0.1667, 0.2611], ["H", 0.3333, 0.5, 0.2611], ["H", 0.5, 0.8333, 0.2611], ["H", 0.6667, 0.6667, 0.2611], ["H", 0.6667, 0.1667, 0.2611], ["H", 0.8333, 0.5, 0.2611], ["H", 0.0, 0.8333, 0.2611], ["H", 1.0, 0.3333, 0.2611], ["N", 0.299, 0.0366, 0.7273], ["Zr", 0.5472, 0.5258, 0.7651], ["N", 0.3454, 0.6803, 0.9574], ["O", 0.159, 0.8971, 0.8146], ["O", 0.1951, 0.3573, 0.8583], ["O", 0.9304, 0.579, 0.8175], ["O", 0.612, 0.9936, 0.8181], ["O", 0.509, 0.5452, 0.6865], ["N", 0.9987, 0.158, 0.6349], ["O", 0.0288, 0.3876, 0.6737], ["O", 0.485, 0.8329, 0.9046], ["N", 0.3321, 0.5215, 0.9066], ["O", 0.7754, 0.6868, 0.8527], ["Zr", 0.1595, 0.0299, 0.9355], ["O", 0.0344, 0.4881, 0.8581], ["Zr", 0.8596, 0.8484, 0.8811], ["O", 0.3085, 0.17, 0.8473], ["O", 0.9946, 0.6212, 0.6384], ["Zr", 0.935, 0.7595, 0.8197], ["O", 0.4389, 0.5396, 0.8008], ["O", 0.1651, 0.6602, 0.9118], ["Zr", 0.1779, 0.4869, 0.939], ["O", 0.0062, 0.3492, 0.9095], ["O", 0.4869, 0.0119, 0.957], ["Zr", 0.2372, 0.8315, 0.7069], ["Zr", 0.5895, 0.6493, 0.8344], ["Zr", 0.5872, 0.4355, 0.6745], ["O", 0.1745, 0.1803, 0.9032], ["O", 0.673, 0.5506, 0.6367], ["N", 0.6617, 0.3387, 0.9567], ["O", 0.0702, 0.0271, 0.7618], ["Zr", 0.2232, 0.5898, 0.8736], ["Zr", 0.8208, 0.048, 0.8236], ["O", 0.048, 0.3193, 0.7425], ["Ba", 0.1136, 0.4801, 0.7991], ["O", 0.6561, 0.1776, 0.7286], ["O", 0.9527, 0.7563, 0.774], ["Zr", 0.8488, 0.8744, 0.7582], ["O", 0.9009, 0.2123, 0.7969], ["Zr", 0.5139, 0.8293, 0.6668], ["N", 0.8289, 0.1715, 0.9616], ["Zr", 0.513, 0.6881, 0.9309], ["O", 0.1925, 0.2837, 0.7926], ["Zr", 0.003, 0.6846, 0.9325], ["O", 0.6833, 0.2388, 0.7817], ["N", 0.1286, 0.1765, 0.7002], ["Zr", 0.0158, 0.2039, 0.88], ["Zr", 0.6717, 0.5126, 0.9329], ["N", 0.0121, 0.0182, 0.9622], ["Zr", 0.4874, 0.2102, 0.7464], ["O", 0.4793, 0.462, 0.8532], ["Zr", 0.3477, 0.3606, 0.8878], ["O", 0.8704, 0.0219, 0.9046], ["O", 0.1855, 0.7679, 0.751], ["Zr", 0.5373, 0.1424, 0.8143], ["O", 0.6781, 0.8557, 0.8558], ["O", 0.8008, 0.0287, 0.7514], ["O", 0.5043, 0.3502, 0.9098], ["O", 0.8386, 0.6474, 0.9599], ["Ba", 0.8892, 0.8028, 0.671], ["O", 0.6817, 0.6897, 0.9096], ["O", 0.8423, 0.5138, 0.9082], ["O", 0.5022, 0.2455, 0.6976], ["Zr", 0.2758, 0.1265, 0.6874], ["Zr", 0.3348, 0.8459, 0.9341], ["O", 0.6937, 0.4758, 0.7525], ["Zr", 0.2392, 0.9601, 0.8559], ["O", 0.7797, 0.5305, 0.6957], ["O", 0.0296, 0.847, 0.8613], ["O", 0.3477, 0.6692, 0.6484], ["O", 0.6339, 0.7267, 0.7538], ["Zr", 0.8375, 0.0066, 0.9469], ["N", 0.4037, 0.0515, 0.7809], ["Zr", 0.5123, 0.1796, 0.9277], ["O", 0.5298, 0.5386, 0.958], ["Zr", 0.7584, 0.447, 0.795], ["O", 0.8911, 0.7895, 0.7235], ["O", 0.959, 0.0367, 0.853], ["N", 0.409, 0.8072, 0.705], ["O", 0.9899, 0.8445, 0.9143], ["Zr", 0.9742, 0.1899, 0.6781], ["Ba", 0.2736, 0.5164, 0.6997], ["Zr", 0.9256, 0.4963, 0.6721], ["O", 0.0053, 0.5064, 0.9588], ["O", 0.6982, 0.5984, 0.8023], ["Zr", 0.9156, 0.6207, 0.7358], ["O", 0.4596, 0.04, 0.8526], ["Zr", 0.6306, 0.1586, 0.6811], ["O", 0.8334, 0.8848, 0.8039], ["Zr", 0.5019, 0.8812, 0.86], ["O", 0.9126, 0.4602, 0.7636], ["N", 0.1665, 0.8406, 0.9569], ["Zr", 0.821, 0.3613, 0.8698], ["Zr", 0.8406, 0.2315, 0.7557], ["O", 0.3224, 0.0055, 0.9077], ["O", 0.8526, 0.2002, 0.8572], ["O", 0.1804, 0.9303, 0.6732], ["Zr", 0.1946, 0.9342, 0.7691], ["O", 0.3722, 0.2453, 0.6492], ["N", 0.3857, 0.3439, 0.7441], ["Zr", 0.8315, 0.3211, 0.937], ["O", 0.6588, 0.8354, 0.9608], ["O", 0.1812, 0.3496, 0.963], ["Ba", 0.5237, 0.8925, 0.7562], ["O", 0.6862, 0.8353, 0.647], ["O", 0.3373, 0.1605, 0.958], ["Zr", 0.1679, 0.2262, 0.7479], ["O", 0.6977, 0.3337, 0.8363], ["N", 0.7216, 0.3269, 0.6535], ["O", 0.4107, 0.6756, 0.8473], ["N", 0.6889, 0.226, 0.9034], ["O", 0.7707, 0.0882, 0.6864], ["N", 0.5093, 0.0012, 0.6523], ["Zr", 0.347, 0.3257, 0.8184], ["O", 0.5078, 0.3231, 0.7964], ["O", 0.276, 0.7911, 0.8616], ["N", 0.0512, 0.6361, 0.7034]]}, "structure_after_r2scan": {"lattice_angstrom": [[9.567, 5.524, 0.0], [-9.567, 5.524, 0.0], [0.0, 0.0, 46.138]], "sites_fractional": [["Ga", 0.0013, 0.5154, 0.6056], ["Ga", 0.1634, 0.8329, 0.6072], ["Ga", 0.9997, 0.0179, 0.6077], ["Ga", 0.1525, 0.3157, 0.6092], ["Ga", 0.3343, 0.6609, 0.6081], ["Ga", 0.3426, 0.178, 0.6104], ["Ga", 0.5175, 0.5026, 0.607], ["Ga", 0.6687, 0.834, 0.6073], ["Ga", 0.5034, 0.9999, 0.6113], ["Ga", 0.6782, 0.3287, 0.6122], ["Ga", 0.8137, 0.6471, 0.6064], ["Ga", 0.849, 0.1667, 0.6083], ["N", 0.1742, 0.674, 0.5935], ["N", 0.3334, 0.0024, 0.5971], ["N", 0.1756, 0.1661, 0.593], ["N", 0.3338, 0.4887, 0.5973], ["N", 0.4986, 0.8317, 0.5947], ["N", 0.5116, 0.332, 0.5946], ["N", 0.666, 0.6723, 0.5908], ["N", 0.8299, 0.9967, 0.5916], ["N", 0.6741, 0.1622, 0.5958], ["N", 0.8285, 0.494, 0.592], ["N", 0.9917, 0.8332, 0.5991], ["N", 0.0043, 0.3469, 0.5943], ["Ga", 0.1683, 0.6676, 0.5513], ["Ga", 0.3346, 0.0016, 0.5531], ["Ga", 0.1689, 0.1671, 0.5515], ["Ga", 0.3334, 0.4976, 0.5531], ["Ga", 0.5004, 0.8341, 0.5526], ["Ga", 0.5022, 0.3327, 0.5525], ["Ga", 0.6661, 0.6679, 0.5502], ["Ga", 0.8319, 0.9992, 0.5507], ["Ga", 0.6678, 0.1664, 0.5533], ["Ga", 0.8312, 0.4977, 0.5509], ["Ga", 0.998, 0.8337, 0.5527], ["Ga", 0.0002, 0.3348, 0.5519], ["N", 0.0, 0.5, 0.538], ["N", 0.1667, 0.8333, 0.538], ["N", 0.0, 0.0, 0.538], ["N", 0.1667, 0.3333, 0.538], ["N", 0.3333, 0.6667, 0.538], ["N", 0.3333, 0.1667, 0.538], ["N", 0.5, 0.5, 0.538], ["N", 0.6667, 0.8333, 0.538], ["N", 0.5, 0.0, 0.538], ["N", 0.6667, 0.3333, 0.538], ["N", 0.8333, 0.6667, 0.538], ["N", 0.8333, 0.1667, 0.538], ["Ga", 0.0, 0.5, 0.4955], ["Ga", 0.1667, 0.8333, 0.4955], ["Ga", 0.0, 0.0, 0.4955], ["Ga", 0.1667, 0.3333, 0.4955], ["Ga", 0.3333, 0.6667, 0.4955], ["Ga", 0.3333, 0.1667, 0.4955], ["Ga", 0.5, 0.5, 0.4955], ["Ga", 0.6667, 0.8333, 0.4955], ["Ga", 0.5, 0.0, 0.4955], ["Ga", 0.6667, 0.3333, 0.4955], ["Ga", 0.8333, 0.6667, 0.4955], ["Ga", 0.8333, 0.1667, 0.4955], ["N", 0.1667, 0.6667, 0.4817], ["N", 0.3333, 1.0, 0.4817], ["N", 0.1667, 0.1667, 0.4817], ["N", 0.3333, 0.5, 0.4817], ["N", 0.5, 0.8333, 0.4817], ["N", 0.5, 0.3333, 0.4817], ["N", 0.6667, 0.6667, 0.4817], ["N", 0.8333, 1.0, 0.4817], ["N", 0.6667, 0.1667, 0.4817], ["N", 0.8333, 0.5, 0.4817], ["N", 0.0, 0.8333, 0.4817], ["N", 1.0, 0.3333, 0.4817], ["Ga", 0.1667, 0.6667, 0.4393], ["Ga", 0.3333, 1.0, 0.4393], ["Ga", 0.1667, 0.1667, 0.4393], ["Ga", 0.3333, 0.5, 0.4393], ["Ga", 0.5, 0.8333, 0.4393], ["Ga", 0.5, 0.3333, 0.4393], ["Ga", 0.6667, 0.6667, 0.4393], ["Ga", 0.8333, 1.0, 0.4393], ["Ga", 0.6667, 0.1667, 0.4393], ["Ga", 0.8333, 0.5, 0.4393], ["Ga", 0.0, 0.8333, 0.4393], ["Ga", 1.0, 0.3333, 0.4393], ["N", 0.0, 0.5, 0.4254], ["N", 0.1667, 0.8333, 0.4254], ["N", 0.0, 0.0, 0.4254], ["N", 0.1667, 0.3333, 0.4254], ["N", 0.3333, 0.6667, 0.4254], ["N", 0.3333, 0.1667, 0.4254], ["N", 0.5, 0.5, 0.4254], ["N", 0.6667, 0.8333, 0.4254], ["N", 0.5, 0.0, 0.4254], ["N", 0.6667, 0.3333, 0.4254], ["N", 0.8333, 0.6667, 0.4254], ["N", 0.8333, 0.1667, 0.4254], ["Ga", 0.0, 0.5, 0.383], ["Ga", 0.1667, 0.8333, 0.383], ["Ga", 0.0, 0.0, 0.383], ["Ga", 0.1667, 0.3333, 0.383], ["Ga", 0.3333, 0.6667, 0.383], ["Ga", 0.3333, 0.1667, 0.383], ["Ga", 0.5, 0.5, 0.383], ["Ga", 0.6667, 0.8333, 0.383], ["Ga", 0.5, 0.0, 0.383], ["Ga", 0.6667, 0.3333, 0.383], ["Ga", 0.8333, 0.6667, 0.383], ["Ga", 0.8333, 0.1667, 0.383], ["N", 0.1667, 0.6667, 0.3691], ["N", 0.3333, 1.0, 0.3691], ["N", 0.1667, 0.1667, 0.3691], ["N", 0.3333, 0.5, 0.3691], ["N", 0.5, 0.8333, 0.3691], ["N", 0.5, 0.3333, 0.3691], ["N", 0.6667, 0.6667, 0.3691], ["N", 0.8333, 1.0, 0.3691], ["N", 0.6667, 0.1667, 0.3691], ["N", 0.8333, 0.5, 0.3691], ["N", 0.0, 0.8333, 0.3691], ["N", 1.0, 0.3333, 0.3691], ["H", 0.3333, 1.0, 0.347], ["H", 0.1667, 0.1667, 0.347], ["H", 0.3333, 0.5, 0.347], ["H", 0.5, 0.8333, 0.347], ["H", 0.6667, 0.6667, 0.347], ["H", 0.6667, 0.1667, 0.347], ["H", 0.8333, 0.5, 0.347], ["H", 0.0, 0.8333, 0.347], ["H", 1.0, 0.3333, 0.347], ["Ga", 0.9994, 0.5009, 0.0009], ["Ga", 0.1657, 0.8348, 0.9986], ["Ga", 0.0025, 0.0018, 0.0017], ["Ga", 0.1675, 0.3321, 0.0024], ["Ga", 0.3341, 0.6688, 0.9991], ["Ga", 0.3326, 0.1674, 0.9986], ["Ga", 0.4994, 0.5028, 0.9989], ["Ga", 0.6621, 0.8317, 0.0019], ["Ga", 0.4995, 0.0037, 0.9989], ["Ga", 0.664, 0.3337, 0.9981], ["Ga", 0.834, 0.6666, 0.0003], ["Ga", 0.8323, 0.1702, 0.0015], ["N", 0.1666, 0.6681, 0.0134], ["N", 0.3325, 0.001, 0.0133], ["N", 0.1698, 0.1677, 0.0151], ["N", 0.3363, 0.5039, 0.0141], ["N", 0.4979, 0.8367, 0.0138], ["N", 0.4985, 0.3358, 0.0126], ["N", 0.6673, 0.6669, 0.0137], ["N", 0.831, 0.9996, 0.0144], ["N", 0.6629, 0.1683, 0.014], ["N", 0.8316, 0.4985, 0.0138], ["N", 0.9994, 0.8318, 0.0142], ["N", 0.0009, 0.3359, 0.0149], ["Ga", 0.1669, 0.6673, 0.0558], ["Ga", 0.3331, 0.0001, 0.0556], ["Ga", 0.1679, 0.1669, 0.0567], ["Ga", 0.3346, 0.5012, 0.0562], ["Ga", 0.4991, 0.8342, 0.0561], ["Ga", 0.4996, 0.3335, 0.0554], ["Ga", 0.6668, 0.6662, 0.0562], ["Ga", 0.8331, 0.0, 0.0565], ["Ga", 0.6653, 0.1668, 0.056], ["Ga", 0.8327, 0.4992, 0.056], ["Ga", 0.0003, 0.8327, 0.0562], ["Ga", 0.0002, 0.3339, 0.0567], ["N", 0.0, 0.5, 0.0702], ["N", 0.1667, 0.8333, 0.0702], ["N", 0.0, 0.0, 0.0702], ["N", 0.1667, 0.3333, 0.0702], ["N", 0.3333, 0.6667, 0.0702], ["N", 0.3333, 0.1667, 0.0702], ["N", 0.5, 0.5, 0.0702], ["N", 0.6667, 0.8333, 0.0702], ["N", 0.5, 0.0, 0.0702], ["N", 0.6667, 0.3333, 0.0702], ["N", 0.8333, 0.6667, 0.0702], ["N", 0.8333, 0.1667, 0.0702], ["Ga", 0.0, 0.5, 0.1126], ["Ga", 0.1667, 0.8333, 0.1126], ["Ga", 0.0, 0.0, 0.1126], ["Ga", 0.1667, 0.3333, 0.1126], ["Ga", 0.3333, 0.6667, 0.1126], ["Ga", 0.3333, 0.1667, 0.1126], ["Ga", 0.5, 0.5, 0.1126], ["Ga", 0.6667, 0.8333, 0.1126], ["Ga", 0.5, 0.0, 0.1126], ["Ga", 0.6667, 0.3333, 0.1126], ["Ga", 0.8333, 0.6667, 0.1126], ["Ga", 0.8333, 0.1667, 0.1126], ["N", 0.1667, 0.6667, 0.1265], ["N", 0.3333, 1.0, 0.1265], ["N", 0.1667, 0.1667, 0.1265], ["N", 0.3333, 0.5, 0.1265], ["N", 0.5, 0.8333, 0.1265], ["N", 0.5, 0.3333, 0.1265], ["N", 0.6667, 0.6667, 0.1265], ["N", 0.8333, 1.0, 0.1265], ["N", 0.6667, 0.1667, 0.1265], ["N", 0.8333, 0.5, 0.1265], ["N", 0.0, 0.8333, 0.1265], ["N", 1.0, 0.3333, 0.1265], ["Ga", 0.1667, 0.6667, 0.1689], ["Ga", 0.3333, 1.0, 0.1689], ["Ga", 0.1667, 0.1667, 0.1689], ["Ga", 0.3333, 0.5, 0.1689], ["Ga", 0.5, 0.8333, 0.1689], ["Ga", 0.5, 0.3333, 0.1689], ["Ga", 0.6667, 0.6667, 0.1689], ["Ga", 0.8333, 1.0, 0.1689], ["Ga", 0.6667, 0.1667, 0.1689], ["Ga", 0.8333, 0.5, 0.1689], ["Ga", 0.0, 0.8333, 0.1689], ["Ga", 1.0, 0.3333, 0.1689], ["N", 0.0, 0.5, 0.1827], ["N", 0.1667, 0.8333, 0.1827], ["N", 0.0, 0.0, 0.1827], ["N", 0.1667, 0.3333, 0.1827], ["N", 0.3333, 0.6667, 0.1827], ["N", 0.3333, 0.1667, 0.1827], ["N", 0.5, 0.5, 0.1827], ["N", 0.6667, 0.8333, 0.1827], ["N", 0.5, 0.0, 0.1827], ["N", 0.6667, 0.3333, 0.1827], ["N", 0.8333, 0.6667, 0.1827], ["N", 0.8333, 0.1667, 0.1827], ["Ga", 0.0, 0.5, 0.2252], ["Ga", 0.1667, 0.8333, 0.2252], ["Ga", 0.0, 0.0, 0.2252], ["Ga", 0.1667, 0.3333, 0.2252], ["Ga", 0.3333, 0.6667, 0.2252], ["Ga", 0.3333, 0.1667, 0.2252], ["Ga", 0.5, 0.5, 0.2252], ["Ga", 0.6667, 0.8333, 0.2252], ["Ga", 0.5, 0.0, 0.2252], ["Ga", 0.6667, 0.3333, 0.2252], ["Ga", 0.8333, 0.6667, 0.2252], ["Ga", 0.8333, 0.1667, 0.2252], ["N", 0.1667, 0.6667, 0.239], ["N", 0.3333, 1.0, 0.239], ["N", 0.1667, 0.1667, 0.239], ["N", 0.3333, 0.5, 0.239], ["N", 0.5, 0.8333, 0.239], ["N", 0.5, 0.3333, 0.239], ["N", 0.6667, 0.6667, 0.239], ["N", 0.8333, 1.0, 0.239], ["N", 0.6667, 0.1667, 0.239], ["N", 0.8333, 0.5, 0.239], ["N", 0.0, 0.8333, 0.239], ["N", 1.0, 0.3333, 0.239], ["H", 0.3333, 1.0, 0.2611], ["H", 0.1667, 0.1667, 0.2611], ["H", 0.3333, 0.5, 0.2611], ["H", 0.5, 0.8333, 0.2611], ["H", 0.6667, 0.6667, 0.2611], ["H", 0.6667, 0.1667, 0.2611], ["H", 0.8333, 0.5, 0.2611], ["H", 0.0, 0.8333, 0.2611], ["H", 1.0, 0.3333, 0.2611], ["N", 0.2832, 0.0185, 0.7258], ["Zr", 0.5168, 0.5028, 0.7661], ["N", 0.3404, 0.6739, 0.9576], ["O", 0.133, 0.854, 0.8123], ["O", 0.1916, 0.3341, 0.8568], ["O", 0.901, 0.5516, 0.8186], ["O", 0.5907, 0.9796, 0.8193], ["O", 0.4947, 0.5324, 0.6848], ["N", 0.9966, 0.1586, 0.6353], ["O", 0.0249, 0.3864, 0.6752], ["O", 0.475, 0.8242, 0.9048], ["N", 0.3243, 0.516, 0.9069], ["O", 0.7557, 0.6692, 0.8531], ["Zr", 0.1552, 0.0239, 0.9347], ["O", 0.0264, 0.4706, 0.857], ["Zr", 0.8453, 0.8377, 0.8799], ["O", 0.3033, 0.1355, 0.8372], ["O", 0.99, 0.6123, 0.6392], ["Zr", 0.9075, 0.7337, 0.8183], ["O", 0.4127, 0.52, 0.802], ["O", 0.1591, 0.6549, 0.912], ["Zr", 0.1711, 0.4808, 0.9395], ["O", 0.0053, 0.3449, 0.909], ["O", 0.4825, 0.0055, 0.9577], ["Zr", 0.2251, 0.8165, 0.7068], ["Zr", 0.5708, 0.6313, 0.8349], ["Zr", 0.5696, 0.4197, 0.6731], ["O", 0.1699, 0.1704, 0.9021], ["O", 0.669, 0.5471, 0.6369], ["N", 0.6594, 0.3333, 0.9566], ["O", 0.0452, 0.0019, 0.7603], ["Zr", 0.2111, 0.5792, 0.874], ["Zr", 0.7991, 0.0345, 0.8232], ["O", 0.0168, 0.2923, 0.7404], ["Ba", 0.0871, 0.4698, 0.7976], ["O", 0.6335, 0.1587, 0.7286], ["O", 0.9281, 0.7297, 0.7723], ["Zr", 0.8191, 0.8534, 0.7589], ["O", 0.8747, 0.2015, 0.7971], ["Zr", 0.501, 0.8163, 0.6666], ["N", 0.8269, 0.1687, 0.9611], ["Zr", 0.5071, 0.684, 0.9311], ["O", 0.1628, 0.2652, 0.7921], ["Zr", 0.997, 0.6805, 0.932], ["O", 0.6471, 0.2164, 0.7815], ["N", 0.1103, 0.1531, 0.6999], ["Zr", 0.0052, 0.1921, 0.8789], ["Zr", 0.6665, 0.5072, 0.9328], ["N", 0.0052, 0.0098, 0.9616], ["Zr", 0.4722, 0.1984, 0.7471], ["O", 0.4664, 0.4435, 0.8538], ["Zr", 0.3422, 0.3571, 0.8894], ["O", 0.8649, 0.0153, 0.9042], ["O", 0.2033, 0.7626, 0.7517], ["Zr", 0.4988, 0.1342, 0.8163], ["O", 0.6659, 0.8443, 0.856], ["O", 0.7733, 0.0074, 0.7534], ["O", 0.4973, 0.3434, 0.9106], ["O", 0.8331, 0.6423, 0.9598], ["Ba", 0.8782, 0.7956, 0.672], ["O", 0.6758, 0.6845, 0.91], ["O", 0.8366, 0.5092, 0.9082], ["O", 0.4882, 0.2339, 0.6973], ["Zr", 0.2636, 0.1112, 0.6868], ["Zr", 0.3295, 0.8414, 0.9345], ["O", 0.6574, 0.4459, 0.7519], ["Zr", 0.2146, 0.9302, 0.8513], ["O", 0.7575, 0.5075, 0.6956], ["O", 0.008, 0.8347, 0.8586], ["O", 0.3375, 0.6593, 0.6476], ["O", 0.6025, 0.7054, 0.7557], ["Zr", 0.8326, 0.002, 0.9463], ["N", 0.3772, 0.0429, 0.7806], ["Zr", 0.508, 0.1728, 0.9279], ["O", 0.5262, 0.5345, 0.9582], ["Zr", 0.7295, 0.4235, 0.7947], ["O", 0.8452, 0.7626, 0.7231], ["O", 0.9456, 0.0288, 0.852], ["N", 0.3974, 0.7933, 0.7045], ["O", 0.9887, 0.8392, 0.9126], ["Zr", 0.9668, 0.1863, 0.679], ["Ba", 0.2696, 0.5065, 0.7018], ["Zr", 0.9162, 0.4884, 0.6728], ["O", 0.0005, 0.5009, 0.959], ["O", 0.6799, 0.5836, 0.8021], ["Zr", 0.8724, 0.5952, 0.7349], ["O", 0.4381, 0.0209, 0.854], ["Zr", 0.6185, 0.1483, 0.681], ["O", 0.8149, 0.8683, 0.8044], ["Zr", 0.4891, 0.869, 0.8595], ["O", 0.8816, 0.4383, 0.7629], ["N", 0.1593, 0.8342, 0.957], ["Zr", 0.8095, 0.3516, 0.8682], ["Zr", 0.8122, 0.2112, 0.7557], ["O", 0.3207, 0.0001, 0.9099], ["O", 0.8401, 0.1897, 0.8571], ["O", 0.1717, 0.9176, 0.6712], ["Zr", 0.1764, 0.9134, 0.7678], ["O", 0.3672, 0.2414, 0.6488], ["N", 0.3576, 0.3264, 0.7442], ["Zr", 0.8282, 0.3169, 0.9361], ["O", 0.6543, 0.8328, 0.9609], ["O", 0.1775, 0.3448, 0.9632], ["Ba", 0.4928, 0.8737, 0.7584], ["O", 0.6792, 0.8308, 0.6471], ["O", 0.3293, 0.1546, 0.9583], ["Zr", 0.1401, 0.2032, 0.7476], ["O", 0.6753, 0.3132, 0.8363], ["N", 0.7136, 0.3174, 0.6531], ["O", 0.3974, 0.6609, 0.848], ["N", 0.6838, 0.222, 0.9033], ["O", 0.7642, 0.0869, 0.6871], ["N", 0.5016, 0.992, 0.6521], ["Zr", 0.3136, 0.3104, 0.8191], ["O", 0.4874, 0.3164, 0.7968], ["O", 0.2577, 0.773, 0.8602], ["N", 0.0271, 0.6322, 0.7049]]}, "definitions": "The barrier for holes is the channel's valence edge less the insulator's, and that for electrons is the insulator's conduction edge less the channel's. By our own rule, the glass's valence edge passes over one filled level for every 20 anions, which in oxides usually puts it 0.2 to 0.7 eV under the highest, and with nitrogen can put it further. Its conduction edge passes over up to as many empty levels that are spread over fewer than ten atoms.", "run_times": ["r²SCAN and HSE06 on the channel's crystal (4 atoms): 11 s on 16 vCPUs (Intel Xeon).", "melt, quench and vibrations of the glass with PET-MAD, 6 runs (101 atoms): 837 to 1,061 s each on 4 vCPUs (Intel Xeon).", "r²SCAN relaxation of the glass in the DFT code, 6 runs (101 atoms): 214 to 710 s each on 16 vCPUs (Intel Xeon).", "levels of the glass in the DFT code, once with HSE06 and twice with dielectric-dependent PBE0, 6 runs (101 atoms): 365 to 1,141 s each on 16 vCPUs (Intel Xeon).", "melt and quench of the insulator on the channel with PET-MAD, 10 runs (285 atoms): 1,297 to 2,014 s each on 16 vCPUs (AMD EPYC).", "r²SCAN relaxation of the stack in the DFT code, 10 runs (375 atoms): 410 to 1,495 s each on 16 vCPUs (Intel Xeon)."]}